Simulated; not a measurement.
{"series": "Ions by the loss of O from ReOₙH, in the gas", "what_changes": "the number of O ligands, n", "about": "These values are gathered from the members' own records, and the series may have further members that aren't given here. A pair of members is compared in the methods that have both. The methods disagree on it if two put it in opposite orders, each by more than any stated margin, and it's otherwise too close to tell if one is within that margin. Signs are counted likewise. A percentage is null where the mean size is within the margin. Agreement between methods doesn't show that they're right.", "quantities": [{"quantity": "the threshold at 0 K of dissociative attachment, with the electron on what is lost, in eV", "methods_and_checks": ["A threshold is the least energy that an electron has to bring for the parts at rest, with no barrier or resonance calculated, and a negative one means that the step gives out energy. Single points in PySCF, in a triple-zeta basis with diffuse functions (quadruple zeta for CCSD(T)), on ωB97X-D3(BJ) structures, with a shared spin–orbit shift and, unless the value is vertical, zero-point energy. A member may never have been made. Each ion has the lowest form that any start reached. Other isomers weren't searched for, and may lie lower. Thresholds of attachment aren't checked against measurements."], "members": [{"member": "e⁻ + Re(O)H → ReH + O⁻", "note": "The methods disagree on the spin of Re(O)H: the quintet is lower in PBE0-D3(BJ) and r²SCAN-D4, by up to 0.09 eV. The relaxed Re(O)H is taken as the triplet in every method. The spin–orbit shift, which is only rough for a transition metal's ions, is 0.37 eV for this value.", "ωB97M-V": 4.73, "PBE0-D3(BJ)": 4.95, "r²SCAN-D4": 5.36, "B2GP-PLYP-D3(BJ)": 5.2, "CCSD(T)": 4.95}, {"member": "e⁻ + ReO2H → Re(O)H + O⁻", "note": "The methods disagree on the spin of Re(O)H: the quintet is lower in PBE0-D3(BJ) and r²SCAN-D4, by up to 0.09 eV. The relaxed Re(O)H is taken as the triplet in every method. The singlet of ReO2H lies too close to its triplet to be sure of its spin.", "ωB97M-V": 5.15, "PBE0-D3(BJ)": 5.36, "r²SCAN-D4": 5.59, "B2GP-PLYP-D3(BJ)": 5.53, "CCSD(T)": 5.37}, {"member": "e⁻ + ReO3H → ReO2H + O⁻", "note": "The singlet of ReO2H lies too close to its triplet to be sure of its spin.", "ωB97M-V": 5.01, "PBE0-D3(BJ)": 5.19, "r²SCAN-D4": 5.49, "B2GP-PLYP-D3(BJ)": 5.58, "CCSD(T)": 5.33}], "agreement": {"margin": 0.05, "all methods": {"on_each_member's_sign": {"agree": 3, "disagree": 0}, "on_each_pair's_order": {"agree": 2, "disagree": 0, "too_close_to_tell": 1}}, "PBE0-D3(BJ) against ωB97M-V": {"on_each_member's_sign": {"agree": 3, "disagree": 0}, "on_each_pair's_order": {"agree": 3, "disagree": 0}, "mean_difference": 0.203, "mean_absolute_difference_as_percent_of_the_mean_size": 4.1, "mean_absolute_difference_in_changes_between_members_as_percent_of_their_mean_size": 9.5}, "r²SCAN-D4 against ωB97M-V": {"on_each_member's_sign": {"agree": 3, "disagree": 0}, "on_each_pair's_order": {"agree": 3, "disagree": 0}, "mean_difference": 0.517, "mean_absolute_difference_as_percent_of_the_mean_size": 10.4, "mean_absolute_difference_in_changes_between_members_as_percent_of_their_mean_size": 45.2}, "B2GP-PLYP-D3(BJ) against ωB97M-V": {"on_each_member's_sign": {"agree": 3, "disagree": 0}, "on_each_pair's_order": {"agree": 2, "disagree": 0, "too_close_to_tell": 1}, "mean_difference": 0.473, "mean_absolute_difference_as_percent_of_the_mean_size": 9.5, "mean_absolute_difference_in_changes_between_members_as_percent_of_their_mean_size": 45.2}, "CCSD(T) against ωB97M-V": {"on_each_member's_sign": {"agree": 3, "disagree": 0}, "on_each_pair's_order": {"agree": 2, "disagree": 0, "too_close_to_tell": 1}, "mean_difference": 0.253, "mean_absolute_difference_as_percent_of_the_mean_size": 5.1, "mean_absolute_difference_in_changes_between_members_as_percent_of_their_mean_size": 23.8}}}, {"quantity": "the threshold at 0 K of dissociative ionisation, in eV", "methods_and_checks": ["A threshold is the least energy that an electron has to bring for the parts at rest, with no barrier or resonance calculated, and a negative one means that the step gives out energy. Single points in PySCF, in a triple-zeta basis with diffuse functions (quadruple zeta for CCSD(T)), on ωB97X-D3(BJ) structures, with a shared spin–orbit shift and, unless the value is vertical, zero-point energy. A member may never have been made. Each ion has the lowest form that any start reached. Other isomers weren't searched for, and may lie lower. The check that follows covers only the members that are marked as within it. On 16 measured thresholds of dissociative ionisation (of halomethanes, three hydrides and three carbonyls), ωB97M-V is off by a mean of 0.25 eV (2.1%), which passes the limit of 3% that was set beforehand, as do its trends."], "members": [{"member": "e⁻ + Re(O)H → ReH⁺ + O + 2 e⁻", "note": "The methods disagree on the spin of Re(O)H: the quintet is lower in PBE0-D3(BJ) and r²SCAN-D4, by up to 0.09 eV. The relaxed Re(O)H is taken as the triplet in every method. CCSD(T) is unsure, since its triples move it by 0.84 eV for this value. Its own record has more doubts.", "ωB97M-V": 13.8, "PBE0-D3(BJ)": 13.59, "r²SCAN-D4": 14.05, "B2GP-PLYP-D3(BJ)": 14.03, "CCSD(T)": 13.72}, {"member": "e⁻ + ReO2H → Re(O)H⁺ + O + 2 e⁻", "note": "The methods disagree on the spin of Re(O)H⁺: the quartet is lower in PBE0-D3(BJ) and r²SCAN-D4, by up to 0.06 eV. The relaxed Re(O)H⁺ is taken as the doublet in every method. The singlet of ReO2H lies too close to its triplet to be sure of its spin.", "ωB97M-V": 15.21, "PBE0-D3(BJ)": 15.31, "r²SCAN-D4": 15.71, "B2GP-PLYP-D3(BJ)": 15.32, "CCSD(T)": 15.25}, {"member": "e⁻ + ReO3H → ReO2H⁺ + O + 2 e⁻", "ωB97M-V": 15.97, "PBE0-D3(BJ)": 15.96, "r²SCAN-D4": 16.25, "B2GP-PLYP-D3(BJ)": 16.05, "CCSD(T)": 16.02}], "agreement": {"margin": 0.05, "all methods": {"on_each_member's_sign": {"agree": 3, "disagree": 0}, "on_each_pair's_order": {"agree": 3, "disagree": 0}}, "PBE0-D3(BJ) against ωB97M-V": {"on_each_member's_sign": {"agree": 3, "disagree": 0}, "on_each_pair's_order": {"agree": 3, "disagree": 0}, "mean_difference": -0.04, "mean_absolute_difference_as_percent_of_the_mean_size": 0.7, "mean_absolute_difference_in_changes_between_members_as_percent_of_their_mean_size": 14.3}, "r²SCAN-D4 against ωB97M-V": {"on_each_member's_sign": {"agree": 3, "disagree": 0}, "on_each_pair's_order": {"agree": 3, "disagree": 0}, "mean_difference": 0.343, "mean_absolute_difference_as_percent_of_the_mean_size": 2.3, "mean_absolute_difference_in_changes_between_members_as_percent_of_their_mean_size": 11.5}, "B2GP-PLYP-D3(BJ) against ωB97M-V": {"on_each_member's_sign": {"agree": 3, "disagree": 0}, "on_each_pair's_order": {"agree": 3, "disagree": 0}, "mean_difference": 0.14, "mean_absolute_difference_as_percent_of_the_mean_size": 0.9, "mean_absolute_difference_in_changes_between_members_as_percent_of_their_mean_size": 6.9}, "CCSD(T) against ωB97M-V": {"on_each_member's_sign": {"agree": 3, "disagree": 0}, "on_each_pair's_order": {"agree": 3, "disagree": 0}, "mean_difference": 0.00333, "mean_absolute_difference_as_percent_of_the_mean_size": 0.4, "mean_absolute_difference_in_changes_between_members_as_percent_of_their_mean_size": 6.0}}}, {"quantity": "the threshold at 0 K of dissociative attachment, with the electron on what remains, in eV", "methods_and_checks": ["A threshold is the least energy that an electron has to bring for the parts at rest, with no barrier or resonance calculated, and a negative one means that the step gives out energy. Single points in PySCF, in a triple-zeta basis with diffuse functions (quadruple zeta for CCSD(T)), on ωB97X-D3(BJ) structures, with a shared spin–orbit shift and, unless the value is vertical, zero-point energy. A member may never have been made. Each ion has the lowest form that any start reached. Other isomers weren't searched for, and may lie lower. Thresholds of attachment aren't checked against measurements."], "members": [{"member": "e⁻ + Re(O)H → ReH⁻ + O", "note": "The methods disagree on the spin of Re(O)H: the quintet is lower in PBE0-D3(BJ) and r²SCAN-D4, by up to 0.09 eV. The relaxed Re(O)H is taken as the triplet in every method. CCSD(T) is unsure, since its triples move it by 0.62 eV for this value. Its own record has more doubts.", "ωB97M-V": 5.45, "PBE0-D3(BJ)": 5.52, "r²SCAN-D4": 6.0, "B2GP-PLYP-D3(BJ)": 5.89, "CCSD(T)": 5.5}, {"member": "e⁻ + ReO2H → Re(O)H⁻ + O", "note": "The singlet of ReO2H lies too close to its triplet to be sure of its spin.", "ωB97M-V": 5.27, "PBE0-D3(BJ)": 5.44, "r²SCAN-D4": 5.79, "B2GP-PLYP-D3(BJ)": 5.72, "CCSD(T)": 5.46}, {"member": "e⁻ + ReO3H → ReO2H⁻ + O", "note": "CCSD(T) is unsure, since its triples move it by 0.61 eV for this value.", "ωB97M-V": 3.89, "PBE0-D3(BJ)": 4.14, "r²SCAN-D4": 4.6, "B2GP-PLYP-D3(BJ)": 4.49, "CCSD(T)": 4.2}], "agreement": {"margin": 0.05, "all methods": {"on_each_member's_sign": {"agree": 3, "disagree": 0}, "on_each_pair's_order": {"agree": 2, "disagree": 0, "too_close_to_tell": 1}}, "PBE0-D3(BJ) against ωB97M-V": {"on_each_member's_sign": {"agree": 3, "disagree": 0}, "on_each_pair's_order": {"agree": 3, "disagree": 0}, "mean_difference": 0.163, "mean_absolute_difference_as_percent_of_the_mean_size": 3.4, "mean_absolute_difference_in_changes_between_members_as_percent_of_their_mean_size": 11.5}, "r²SCAN-D4 against ωB97M-V": {"on_each_member's_sign": {"agree": 3, "disagree": 0}, "on_each_pair's_order": {"agree": 3, "disagree": 0}, "mean_difference": 0.593, "mean_absolute_difference_as_percent_of_the_mean_size": 12.2, "mean_absolute_difference_in_changes_between_members_as_percent_of_their_mean_size": 12.2}, "B2GP-PLYP-D3(BJ) against ωB97M-V": {"on_each_member's_sign": {"agree": 3, "disagree": 0}, "on_each_pair's_order": {"agree": 3, "disagree": 0}, "mean_difference": 0.497, "mean_absolute_difference_as_percent_of_the_mean_size": 10.2, "mean_absolute_difference_in_changes_between_members_as_percent_of_their_mean_size": 10.3}, "CCSD(T) against ωB97M-V": {"on_each_member's_sign": {"agree": 3, "disagree": 0}, "on_each_pair's_order": {"agree": 2, "disagree": 0, "too_close_to_tell": 1}, "mean_difference": 0.183, "mean_absolute_difference_as_percent_of_the_mean_size": 3.8, "mean_absolute_difference_in_changes_between_members_as_percent_of_their_mean_size": 16.7}}}]}